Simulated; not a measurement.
{"formula": "Ba3AsN", "space_group": "C2/m", "property": "phonon spectrum", "method": {"name": "harmonic phonons by finite displacements in r²SCAN+rVV10", "program": "Our DFT code for the forces and phonopy 4.13 for the interpolation, with our own scripts for the force constants and sums", "known_error": "In our tests of r²SCAN, 11 of 136 crystals with a measured structure had an imaginary mode, and in 7 crystals whose lowest mode was at 20i to 73i cm⁻¹, VASP's lay within 9 cm⁻¹ of it."}, "notes": ["The force constants are from frozen waves at 6 distinct wavevectors, on a superlattice that is at least 13 Å across.", "The LO–TO splitting is from Born charges and ε∞ found by perturbation theory in our DFT code with r²SCAN.", "The optical frequencies at Γ are without the shift of the longitudinal modes.", "The zone's boundary is listed only where a wave doubles the cell.", "The dispersion's lines are in the reciprocal axes of the conventional cell, and run from Γ up to the wave that doubles the primitive cell. A point with * is interpolated, which is least sure for the lowest branches, and can make a real mode imaginary. At ζ = 0 the longitudinal modes have their shift for that direction.", "A negative frequency is an imaginary one.", "Wavevectors q are in the reciprocal axes of the conventional cell.", "The remaining notes are on the crystal's structure and ground state.", "The gap in r²SCAN+rVV10 is typically 20 to 30% too narrow, by our tests."], "caution": "Some of these results are doubtful; see the notes after them.", "structure": {"cell": {"a": 12.582, "b": 7.268, "c": 6.623, "beta": 95.31}, "sites": [["Ba", "4i", 0.165, 0, 0.302], ["Ba", "8j", 0.0825, 0.2468, 0.7767], ["As", "4i", 0.335, 0, 0.7542], ["N", "2a", 0, 0, 0], ["N", "2c", 0, 0, 0.5]], "relaxed_in": "r²SCAN+rVV10", "starting_structure": "a calculated one from the Alexandria database"}, "values": {"has_imaginary_modes": true, "most_imaginary_frequency_cm-1": -11, "most_imaginary_at": "Γ", "highest_frequency_cm-1": 466, "optical_frequencies_at_gamma_cm-1": [-11, 32, 50, 55, 60, 61, 64, 73, 74, 85, 85, 87, 94, 98, 101, 103, 110, 112, 134, 135, 167, 222, 232, 238, 351, 357, 465], "highest_longitudinal_frequency_at_gamma_cm-1": 466, "frequencies_at_zone_boundary_cm-1": {"q = (1/2, 1/2, 0)": [10, 27, 30, 55, 57, 64, 66, 68, 69, 70, 85, 86, 89, 89, 92, 97, 98, 102, 104, 106, 119, 131, 138, 159, 224, 235, 239, 348, 404, 452], "q = (0, 0, 1/2)": [19, 21, 30, 33, 35, 37, 58, 60, 65, 65, 73, 75, 79, 82, 88, 89, 107, 108, 110, 110, 111, 113, 154, 154, 282, 286, 320, 325, 417, 419], "q = (1, 0, 0)": [24, 26, 28, 46, 62, 63, 65, 66, 73, 73, 81, 82, 86, 88, 91, 96, 96, 99, 104, 108, 122, 133, 141, 160, 228, 234, 240, 344, 409, 451], "q = (1, 0, 1/2)": [31, 31, 42, 47, 50, 54, 62, 65, 70, 75, 81, 84, 85, 88, 96, 97, 98, 98, 105, 108, 118, 118, 142, 145, 277, 285, 320, 320, 392, 400], "q = (1/2, 1/2, 1/2)": [34, 34, 44, 44, 49, 54, 63, 64, 73, 77, 82, 83, 90, 91, 94, 96, 99, 99, 102, 107, 117, 118, 142, 143, 278, 279, 317, 331, 392, 396]}, "dispersion_cm-1": {"(ζ, 0, 0)": {"ζ = 0": [-11, 0, 0, 0, 32, 50, 60, 61, 64, 66, 73, 74, 85, 87, 91, 98, 101, 103, 110, 112, 125, 134, 135, 167, 222, 232, 239, 351, 418, 466], "ζ = 1/2*": [16, 18, 22, 44, 45, 48, 61, 65, 67, 70, 76, 76, 86, 87, 95, 95, 100, 103, 105, 111, 124, 132, 139, 163, 225, 233, 239, 347, 413, 459], "ζ = 1": [24, 26, 28, 46, 62, 63, 65, 66, 73, 73, 81, 82, 86, 88, 91, 96, 96, 99, 104, 108, 122, 133, 141, 160, 228, 234, 240, 344, 409, 451]}, "(0, ζ, 0)": {"ζ = 0": [-11, 0, 0, 0, 32, 50, 55, 60, 61, 64, 74, 84, 85, 87, 94, 98, 101, 103, 110, 112, 121, 134, 135, 167, 222, 232, 238, 357, 411, 465], "ζ = 1/2*": [10, 30, 41, 50, 56, 57, 65, 67, 69, 72, 81, 87, 90, 92, 95, 95, 96, 102, 106, 114, 119, 127, 133, 158, 224, 235, 238, 364, 392, 452], "ζ = 1": [24, 26, 28, 46, 62, 63, 65, 66, 73, 73, 81, 82, 86, 88, 91, 96, 96, 99, 104, 108, 122, 133, 141, 160, 228, 234, 240, 344, 409, 451]}, "(0, 0, ζ)": {"ζ = 0": [-11, 0, 0, 0, 32, 50, 60, 61, 64, 67, 73, 74, 85, 87, 90, 98, 99, 103, 109, 110, 112, 134, 135, 167, 232, 238, 337, 351, 374, 465], "ζ = 1/4*": [1, 14, 16, 29, 42, 53, 53, 55, 65, 69, 71, 75, 78, 84, 84, 100, 102, 104, 108, 110, 112, 120, 147, 162, 254, 259, 334, 341, 384, 452], "ζ = 1/2": [19, 21, 30, 33, 35, 37, 58, 60, 65, 65, 73, 75, 79, 82, 88, 89, 107, 108, 110, 110, 111, 113, 154, 154, 282, 286, 320, 325, 417, 419]}}, "density_of_states": {"bin_width_cm-1": 25, "percent_of_modes": [3, 12, 19, 21, 17, 5, 2, 0, 0, 4, 3, 2, 2, 2, 2, 2, 2, 2, 1], "percent_imaginary": "<0.1"}, "mean_frequency_cm-1": null, "zero_point_energy_meV_per_atom": null, "vibrational_entropy_J_per_K_mol_atoms": null, "isochoric_heat_capacity_J_per_K_mol_atoms": null}, "ground_state": {"method": "r²SCAN+rVV10", "program": "our DFT code", "energy_above_hull_meV_per_atom": 0, "magnetic_order": "none"}, "notes_on_the_results": {"notes": ["There are imaginary modes at 1 of the 6 wavevectors that were calculated. The lowest calculated mode is 11i cm⁻¹ at Γ. It has 100% of its kinetic energy on Ba. Ba moves furthest. So the crystal would probably distort at 0 K, unless zero-point motion prevents it. Heat can make such a structure stable, which harmonic phonons can't show.", "The sums over the modes don't count as values, since they need every mode to be real. With every imaginary mode taken as a real one of the same size, the sums over the zone give a mean frequency of 131 cm⁻¹, a zero-point energy of 24.4 meV per atom, and at 298 K an entropy of 44.0 and a heat capacity of 23.7 J/(K·mol of atoms). The lowest gap in the spectrum runs from 167 to 222 cm⁻¹."]}, "run_times": {"this_property": ["Our DFT code, r²SCAN+rVV10 single point, 85 runs: from 8 s (10 atoms, 128 k-points) to 52 s (20 atoms, 64 k-points) on 16 vCPUs, summing to 33 min.", "Our DFT code, r²SCAN DFPT permittivity and Born charges with their ground state (10 atoms, 84 k-points, further k-points of its own for the field's response): 67 s on 16 vCPUs (AMD EPYC).", "phonopy, phonon spectrum and thermal properties from given force constants (10 atoms): 3 s on 4 vCPUs (AMD EPYC).", "phonopy, phonon density of states from given force constants (10 atoms): 2 s on 4 vCPUs (AMD EPYC).", "phonopy, phonon dispersion from given force constants (10 atoms): 1 s on 4 vCPUs (AMD EPYC).", "Together these used 9.1 vCPU-hours."]}}